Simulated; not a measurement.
{"formula": "Ti4O3N", "space_group": "Pm-3m", "property": "thermal expansion", "method": {"name": "harmonic phonons by finite displacements in r²SCAN", "program": "Our DFT code for the forces and phonopy 4.13 for the interpolation, with our own scripts for the force constants and sums", "known_error": "In our tests of r²SCAN, 11 of 136 crystals with a measured structure had an imaginary mode, and in 7 crystals whose lowest mode was at 20i to 73i cm⁻¹, VASP's lay within 9 cm⁻¹ of it."}, "notes": ["The electrons are smeared by 0.15 eV, which weakens any anomaly that comes from the Fermi surface.", "The k-points can move a metal's low modes far: in our tests a denser mesh raised one by half in one metal, and made a large imaginary one real in another.", "The spectrum is that of this magnetic state, and weak moments that the real metal lacks could hide an instability.", "The remaining notes are on the crystal's structure and ground state.", "Without a U, r²SCAN can turn an insulating oxide or halide with moments into a metal.", "r²SCAN can give a metal moments that are too large, or that the real one lacks, and can choose the wrong order."], "caution": "Some of these results are doubtful; see the notes after them.", "structure": {"cell": {"a": 4.262}, "sites": [["Ti", "1a", 0, 0, 0], ["Ti", "3c", 0, 0.5, 0.5], ["O", "3d", 0.5, 0, 0], ["N", "1b", 0.5, 0.5, 0.5]], "relaxed_in": "r²SCAN", "starting_structure": "an ordered model of a disordered alloy, made by putting other elements into a structure from the Materials Project or the Crystallography Open Database and relaxing it with the learned potential PET-OMat"}, "values": {"mean_linear_expansion_at_300_K_1e-6_per_K": null}, "ground_state": {"method": "r²SCAN", "program": "our DFT code", "energy_above_hull_meV_per_atom": 207, "magnetic_order": "ferrimagnetic"}, "notes_on_the_results": {"notes": ["No expansion was calculated, since the quasi-harmonic approximation needs every phonon to be real.", "The imaginary modes weren't calculated again with more k-points, although too few can make one where the bands are steep.", "There are imaginary modes at 5 of the 6 wavevectors that were calculated. The lowest calculated mode is 248i cm⁻¹ at Γ. It has 72% of its kinetic energy on Ti and 27% on O. Ti moves furthest. So in r²SCAN the crystal would distort at 0 K, but that functional can invent such a mode in a magnetic metal. In our test it gave a stable ferromagnet (hcp Co) a mode of about 250i cm⁻¹ in two codes, where PBEsol has a real one at 266 cm⁻¹."]}, "run_times": {"this_property": ["Our DFT code, r²SCAN single point (8 atoms, 1,024 k-points, spin-polarised): 17 s on 4 vCPUs (AMD EPYC).", "Our DFT code, r²SCAN single point, 18 runs (spin-polarised): from 23 s (8 atoms, 1,024 k-points) to 3.2 min (32 atoms, 256 k-points) on 16 vCPUs (AMD EPYC), summing to 31 min.", "phonopy, phonon spectrum and thermal properties from given force constants (8 atoms): 1 s on 4 vCPUs (Intel Xeon).", "phonopy, phonon density of states from given force constants (8 atoms): 2 s on 4 vCPUs (AMD EPYC).", "Together these used 8.3 vCPU-hours."]}}